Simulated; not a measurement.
{"formula": "La6CoRh2", "space_group": "P2_1/c", "property": "orbital make-up of the electronic states", "method": {"name": "r²SCAN, with Löwdin's projections of the states", "program": "our DFT code", "known_error": "In our tests on 61 crystals, our DFT code and VASP agreed within 0.05 eV on a centre and 1 point on a share nine times in ten, but another choice of orbitals often changes a share by 10 to 60% of itself, and typically moves a centre by 0.1 eV, or by 0.3 for an early metal's d and 0.7 for a metal's p."}, "notes": ["Our DFT code projects the states on free atoms' orbitals, made orthogonal by Löwdin's method, and our own script averages over energy, so counts and shares are approximate.", "A shell's centre is the mean energy of the middle 80% of its filled states, over all its element's atoms, and its marks are the means around their 10% and 90% points. Its count includes its share of the bonds, so a formally empty shell has one too.", "Energies are from the Fermi level, and states are counted down to −12 eV, or −17 for La 5d. A shell may have gaps between its marks, so its centre is a mean and needn't be a level. Weight in a distant band can pull a mark far out, and the centre too.", "Densities of states are of both spins, and are converged to about 5%, except beside narrow peaks and in dips. Those at the Fermi level are averaged over about 0.1 eV, so beside a steep edge they take in its tail.", "The rest of the states lies in shells that aren't named, such as most elements' outer s, or in no orbital, as between the atoms. Most metals' empty p shells aren't projected on, so their neighbours' counts and shares take in part of that weight.", "The d shell of La is wide enough to take in part of the neighbours' states, so its weight in the filled states and at the Fermi level can be too high.", "The f shell of La is empty in the free atom, so its count is mixed in from other states, and its weight in the filled states and at the Fermi level depends much on the projection.", "The remaining notes are on the crystal's structure and ground state.", "r²SCAN puts the magnetic metals Cr, Fe and Co too low in energy beside many of their compounds, so one that has been made can seem unstable, most of all where that element is among its competing phases."], "caution": "The crystal's structure or ground state is in some doubt; see the notes after the results.", "values": {"filled_shells": {"La 5d": {"electrons_per_atom": 2.2, "centre_eV": -1.69, "lower_mark_eV": -3.0, "upper_mark_eV": -0.3}, "La 4f": {"electrons_per_atom": 0.2, "centre_eV": -1.72, "lower_mark_eV": -2.8, "upper_mark_eV": -0.2}, "Co 3d": {"electrons_per_atom": 7.9, "centre_eV": -1.78, "lower_mark_eV": -2.3, "upper_mark_eV": -1.4}, "Rh 4d": {"electrons_per_atom": 8.3, "centre_eV": -2.57, "lower_mark_eV": -3.1, "upper_mark_eV": -1.8}}, "states_at_the_fermi_level_per_eV_per_atom": 1.01, "mean_states_per_eV_per_atom_in_ranges_from_the_fermi_level": {"−1.5 to 0 eV": 0.7, "−0.3 to 0 eV": 0.78, "0 to 0.3 eV": 1.07, "0 to 1.5 eV": 1.32}, "shares_at_the_fermi_level_percent": {"La 5d": 70, "La 4f": 6, "Rh 4d": 4, "Co 3d": 4, "the rest": 15}, "states_at_the_fermi_level_per_eV_per_atom_of_its_element": {"La 5d": 1.06, "La 4f": 0.097, "Co 3d": 0.36, "Rh 4d": 0.2}}, "structure": {"cell": {"a": 6.863, "b": 7.419, "c": 12.293, "beta": 121.16}, "sites": [["La", "4e", 0.0788, 0.065, 0.2454], ["La", "4e", 0.2617, 0.6875, 0.0832], ["La", "4e", 0.376, 0.1739, 0.0639], ["Co", "2a", 0, 0, 0], ["Rh", "4e", 0.3213, 0.1102, 0.7814]], "relaxed_in": "r²SCAN", "starting_structure": "a calculated one from the Alexandria database"}, "ground_state": {"method": "r²SCAN", "program": "our DFT code", "energy_above_hull_meV_per_atom": 54, "magnetic_order": "ferromagnetic", "kind_of_order_is_decided_in_this_method": false}, "notes_on_the_results": {"notes": ["Within 1.5 eV of the Fermi level the density of states, per eV and atom and averaged over about 0.1 eV, is highest (1.81) at the upper end of that range. Within 1.5 eV of the Fermi level it is lowest (0.48) at −1.35 eV.", "The remaining notes are on the crystal's structure and ground state.", "The magnetic order is undecided, since the lowest states are too close to rank with confidence. DFT often gives a metal weak moments that the real one lacks, so this one's may not be real."]}, "run_times": {"this_property": ["Our DFT code, r²SCAN single point with density of states, 3 runs (18 atoms, 630-point k-mesh for the density of states, spin-polarised): from 14 min (320 k-points) to 17 min (100 k-points) on 16 vCPUs, summing to 48 min."]}}